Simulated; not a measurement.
{"material": "amorphous SiO₂/largely crystalline HfO₂ with an oxide layer of 50% P and 50% Tc", "family": "dipole layers between amorphous silica and largely crystalline hafnia", "design": {"dopant": "P", "codopant": "Tc", "share": 50}, "added_cations_1e14_per_cm2": {"P": 3.63, "Tc": 3.63}, "method": "Learned potentials made this structure. NEP89 quenched the two films, and PET-MAD relaxed them, and then, with every mass set to 25 u, melted the middle of the stack at 5000 K, held it at 3200 K for 4.5 ps, cooled it to 1400 K in 9 ps and then to 100 K, and relaxed it. r²SCAN at 500 eV (PAW, Γ point, dipole correction) then relaxed it for up to 12 steps, towards 0.12 eV/Å. Atoms tagged 0 stayed where the potentials put them, and those tagged 2 moved as one body. The undoped stacks' and crystalline oxides' values were calculated beforehand in the DFT code, with the same PAW files. A threshold shift is the vacuum step of a blank, which is the same stack with a layer of HfO₂, less this stack's. In trials with P alone, no chain of bonds joined the silica to the hafnia in 3 of 16 cells. The shift of such a cell is that of two separate faces with the oxide between them, and not of a bonded gate stack. In trials with Tc alone, no chain of bonds joined the silica to the hafnia in 8 of 11 cells. The shift of such a cell is that of two separate faces with the oxide between them, and not of a bonded gate stack.", "check_against_measurements": "This method missed its check: for six elements, differences between mean shifts were 0.32 V off, where 0.25 was allowed and predicting no change gives 0.44. That supports a large change's direction, and not its size. The other quantities are unchecked. No measured shift was compared for P. No measured shift was compared for Tc.", "limits": "There is no silicon channel, gate metal or fixed charge, and the layer was put at the interface by hand. The potentials have no explicit long-range electrostatics. PET-MAD's energies favour large dipoles more than r²SCAN's do, so it probably exaggerates differences between layers. The slab's free faces can set its gap. The melt's height is fixed by an assumed volume for each oxide, which the added thickness mostly repeats.", "note": "This is one small glass. Its step scatters from glass to glass by 0.6 to 1.2 V, depending on the layer, so only the mean of many is a prediction. A state's shares are as the DFT code divides it among the atoms, and another division would give other shares.", "zero_of_the_shifts": "The blank only adds HfO₂ to HfO₂, which should shift nothing, yet its vacuum step lies 0.26 ± 0.05 V from that of the stack with no layer, for an unknown cause. So the zero of these shifts is unsure by about that much, and those from the blank were mostly more negative than the measured ones.", "r2SCAN": {"vacuum_step_hafnia_less_silica_eV": 0.001, "slab_gap_eV": 0.76, "highest_filled_state_shares": {"O": 0.96, "Si": 0.0, "Hf": 0.04, "P": 0.0, "Tc": 0.0}, "lowest_empty_state_shares": {"O": 0.49, "Si": 0.0, "Hf": 0.02, "P": 0.01, "Tc": 0.49}, "threshold_shift_V": -1.367, "largest_force_left_eV_per_angstrom": 0.087, "dopants": {"P": {"effective_coordination_number": 3.89, "oxygen_bond_angstrom": 1.537, "share_of_its_oxygens_on_Si": 0.07, "share_of_its_oxygens_on_Hf": 0.6}, "Tc": {"effective_coordination_number": 3.81, "oxygen_bond_angstrom": 1.715, "share_of_its_oxygens_on_Si": 0.06, "share_of_its_oxygens_on_Hf": 0.38}}, "Si_O_Si_bridges": 47, "oxygens_on_one_Si": 2, "O_O_bonds": 0}, "structure_from_the_learned_potentials": {"cell_angstrom": [10.5, 10.5, 31.0], "elements": "O O O O O Si Si O Si Si Si Si O O O O O O Si O O O Si O Si Si O Si Si O O O O O O Si O O O O Si O O O O Si Si Si O O O Si Si Si O O O O O O O Si O O O Si O O Si Si O O Hf O O O Hf Hf O O O O Hf O O Hf O O Hf O Hf O O O Hf O O O O O Hf Hf O O O O O O O Hf O O O O O O O Hf Hf Hf Hf O O O O O Hf O O Hf Hf O O Hf Hf O O Hf Hf O Hf Hf O O O O P Tc O O O Tc O O O O O O O P O O P O O O O Tc O O O Tc P O O O", "tags": "00011101110100101100001110110011101000110001010010101100001001111000111112211211212111211122221112222112222221121112112221112222221211211211122111111111111111111111111111111111", "positions_angstrom": [[0.65, 7.372, 8.458], [7.923, 1.244, 8.687], [8.606, 9.774, 5.674], [2.497, 3.416, 12.292], [2.862, 9.76, 10.511], [7.918, 6.511, 9.848], [7.054, 9.508, 6.117], [6.686, 6.416, 10.908], [8.25, 2.79, 9.019], [5.579, 5.47, 11.644], [3.577, 5.791, 7.049], [3.756, 8.677, 11.284], [9.646, 9.429, 7.982], [1.666, 3.479, 5.122], [8.857, 7.826, 9.952], [0.365, 2.667, 7.22], [0.161, 4.459, 12.117], [2.372, 5.759, 13.313], [6.63, 6.561, 6.852], [2.725, 1.775, 6.744], [2.504, 6.864, 6.45], [7.392, 6.573, 8.297], [2.566, 1.838, 12.161], [1.385, 1.22, 11.249], [6.991, 2.931, 11.651], [6.426, 0.661, 8.424], [5.508, 0.553, 9.704], [9.472, 4.03, 11.132], [10.016, 9.482, 6.414], [9.395, 3.806, 5.35], [9.636, 2.966, 9.878], [8.897, 5.309, 10.312], [5.134, 9.486, 11.655], [0.58, 0.2, 6.231], [6.558, 1.392, 11.963], [1.262, 1.297, 7.234], [8.175, 3.65, 7.662], [7.003, 2.709, 5.423], [7.014, 3.201, 10.032], [4.501, 5.003, 10.524], [0.353, 3.848, 6.074], [1.536, 0.612, 8.662], [5.041, 6.431, 7.141], [4.031, 1.449, 11.665], [3.737, 4.37, 6.303], [3.539, 6.833, 13.531], [5.783, 1.675, 5.732], [3.136, 2.977, 5.738], [8.477, 3.271, 12.176], [4.432, 2.27, 5.005], [2.428, 1.178, 13.676], [7.929, 3.869, 6.076], [3.291, 5.915, 9.97], [1.492, 0.014, 10.154], [6.676, 9.743, 7.69], [6.801, 7.912, 5.947], [5.627, 1.62, 7.367], [6.175, 0.134, 5.29], [3.824, 7.439, 10.233], [0.434, 5.36, 6.69], [0.163, 8.031, 5.997], [10.121, 8.455, 9.178], [0.334, 9.402, 10.282], [6.056, 4.071, 12.304], [4.916, 6.313, 12.856], [0.928, 6.899, 6.903], [2.892, 5.455, 8.48], [7.207, 5.324, 5.965], [5.324, 0.563, 11.292], [1.72, 4.828, 12.182], [1.95, 5.62, 10.796], [10.317, 10.166, 16.301], [1.457, 9.557, 17.501], [1.533, 0.125, 23.982], [10.278, 8.23, 25.992], [9.024, 0.481, 19.847], [5.738, 6.552, 18.486], [3.28, 1.542, 24.465], [1.47, 8.83, 21.596], [8.57, 3.429, 20.838], [6.782, 0.172, 25.937], [2.426, 3.209, 18.587], [10.278, 6.79, 24.468], [4.823, 2.103, 20.056], [6.459, 4.074, 22.06], [8.406, 5.298, 21.844], [5.029, 7.905, 24.178], [3.285, 6.709, 22.314], [1.53, 0.224, 21.952], [7.262, 7.771, 18.712], [5.03, 9.378, 25.567], [8.541, 5.376, 23.983], [3.28, 0.172, 25.938], [8.527, 7.902, 24.181], [6.519, 3.051, 20.384], [3.065, 1.508, 22.294], [7.929, 10.16, 17.023], [6.776, 8.231, 25.995], [5.029, 2.656, 24.175], [6.781, 5.421, 25.937], [5.03, 4.128, 25.566], [1.603, 5.336, 21.881], [5.936, 4.874, 19.734], [10.283, 5.421, 25.942], [3.28, 5.423, 25.94], [3.281, 8.232, 25.993], [8.541, 0.125, 23.983], [1.532, 5.375, 23.983], [10.282, 0.17, 25.94], [10.474, 6.671, 19.065], [1.462, 1.208, 20.205], [8.53, 2.654, 24.18], [0.629, 5.449, 15.058], [10.363, 1.29, 22.318], [4.991, 0.024, 14.297], [1.529, 7.903, 24.182], [9.016, 7.525, 15.698], [2.973, 8.089, 20.587], [3.278, 6.793, 24.467], [6.777, 6.792, 24.468], [1.53, 9.378, 25.568], [4.212, 9.689, 21.422], [6.871, 6.556, 22.268], [1.645, 6.498, 20.123], [5.035, 0.129, 23.982], [10.282, 2.981, 25.99], [8.53, 9.376, 25.567], [6.778, 2.982, 25.991], [1.533, 2.653, 24.178], [1.532, 4.127, 25.567], [10.052, 2.104, 20.466], [3.282, 2.981, 25.992], [8.988, 6.092, 20.076], [5.101, 5.618, 21.719], [6.779, 1.544, 24.467], [10.263, 6.111, 22.351], [6.812, 9.14, 22.277], [8.533, 4.127, 25.567], [2.975, 2.622, 20.544], [6.508, 1.34, 22.044], [8.305, 9.46, 18.814], [10.281, 1.54, 24.466], [5.031, 5.378, 23.981], [3.753, 7.11, 15.111], [6.558, 3.087, 15.583], [3.493, 4.336, 21.458], [1.297, 2.556, 17.814], [8.232, 8.324, 14.442], [10.437, 2.674, 18.494], [1.089, 3.378, 16.438], [0.167, 5.408, 17.585], [3.589, 0.634, 14.969], [8.514, 10.191, 14.611], [7.337, 2.742, 18.243], [4.741, 7.065, 20.16], [3.151, 8.2, 12.723], [4.024, 1.918, 15.934], [2.187, 7.633, 16.983], [8.857, 1.763, 16.042], [3.624, 7.138, 16.682], [4.742, 8.034, 17.253], [2.542, 9.264, 19.066], [8.954, 0.283, 16.022], [9.202, 4.216, 16.019], [6.591, 8.002, 14.531], [8.83, 7.802, 12.963], [1.662, 1.132, 17.426], [5.88, 10.267, 21.501], [0.983, 3.665, 21.08], [3.991, 5.793, 17.311], [2.84, 9.874, 15.891], [7.625, 3.583, 16.754], [0.203, 4.697, 16.22], [6.996, 5.136, 17.213], [10.216, 8.595, 18.518], [6.46, 10.146, 19.868]]}, "structure_after_r2SCAN": {"cell_angstrom": [10.5, 10.5, 31.0], "elements": "O O O O O Si Si O Si Si Si Si O O O O O O Si O O O Si O Si Si O Si Si O O O O O O Si O O O O Si O O O O Si Si Si O O O Si Si Si O O O O O O O Si O O O Si O O Si Si O O Hf O O O Hf Hf O O O O Hf O O Hf O O Hf O Hf O O O Hf O O O O O Hf Hf O O O O O O O Hf O O O O O O O Hf Hf Hf Hf O O O O O Hf O O Hf Hf O O Hf Hf O O Hf Hf O Hf Hf O O O O P Tc O O O Tc O O O O O O O P O O P O O O O Tc O O O Tc P O O O", "tags": "00011101110100101100001110110011101000110001010010101100001001111000111112211211212111211122221112222112222221121112112221112222221211211211122111111111111111111111111111111111", "positions_angstrom": [[0.65, 7.372, 8.458], [7.923, 1.244, 8.687], [8.606, 9.774, 5.674], [2.521, 3.468, 12.125], [2.879, 9.763, 10.462], [7.895, 6.522, 9.856], [7.054, 9.508, 6.117], [6.663, 6.423, 10.918], [8.234, 2.79, 9.016], [5.551, 5.467, 11.637], [3.577, 5.791, 7.049], [3.758, 8.676, 11.248], [9.646, 9.429, 7.982], [1.666, 3.479, 5.122], [8.852, 7.826, 9.952], [0.365, 2.667, 7.22], [0.165, 4.464, 12.039], [2.274, 5.726, 13.367], [6.63, 6.561, 6.852], [2.725, 1.775, 6.744], [2.504, 6.864, 6.45], [7.392, 6.573, 8.297], [2.55, 1.881, 12.139], [1.382, 1.204, 11.252], [6.98, 2.933, 11.65], [6.426, 0.661, 8.424], [5.516, 0.55, 9.714], [9.454, 4.033, 11.101], [10.016, 9.482, 6.414], [9.395, 3.806, 5.35], [9.624, 2.968, 9.856], [8.865, 5.307, 10.29], [5.118, 9.49, 11.682], [0.58, 0.2, 6.231], [6.54, 1.4, 11.976], [1.262, 1.297, 7.234], [8.175, 3.65, 7.662], [7.003, 2.709, 5.423], [6.999, 3.196, 10.027], [4.507, 5.002, 10.484], [0.353, 3.848, 6.074], [1.536, 0.612, 8.662], [5.041, 6.431, 7.141], [4.01, 1.422, 11.695], [3.737, 4.37, 6.303], [3.439, 6.826, 13.506], [5.783, 1.675, 5.732], [3.136, 2.977, 5.738], [8.472, 3.273, 12.153], [4.432, 2.27, 5.005], [2.339, 1.376, 13.706], [7.929, 3.869, 6.076], [3.316, 5.948, 9.953], [1.496, 0.008, 10.15], [6.676, 9.743, 7.69], [6.801, 7.912, 5.947], [5.627, 1.62, 7.367], [6.175, 0.134, 5.29], [3.892, 7.463, 10.171], [0.434, 5.36, 6.69], [0.163, 8.031, 5.997], [10.119, 8.453, 9.18], [0.343, 9.393, 10.281], [6.049, 4.077, 12.299], [4.811, 6.266, 12.834], [0.928, 6.899, 6.903], [2.892, 5.455, 8.48], [7.207, 5.324, 5.965], [5.315, 0.562, 11.305], [1.706, 4.864, 12.141], [1.984, 5.748, 10.82], [9.954, 10.118, 16.251], [1.094, 9.506, 17.487], [1.175, 0.068, 23.976], [9.92, 8.174, 25.986], [8.628, 0.474, 19.825], [5.374, 6.49, 18.502], [2.923, 1.485, 24.46], [1.088, 8.787, 21.564], [8.209, 3.389, 20.839], [6.424, 0.115, 25.931], [2.057, 3.159, 18.572], [9.921, 6.733, 24.463], [4.473, 2.046, 20.046], [6.069, 4.012, 22.054], [8.056, 5.255, 21.839], [4.671, 7.848, 24.173], [2.914, 6.66, 22.301], [1.176, 0.177, 21.956], [6.895, 7.696, 18.717], [4.672, 9.321, 25.561], [8.183, 5.32, 23.977], [2.922, 0.116, 25.933], [8.169, 7.846, 24.175], [6.165, 2.992, 20.395], [2.716, 1.461, 22.277], [7.59, 10.09, 17.076], [6.418, 8.174, 25.989], [4.672, 2.599, 24.169], [6.423, 5.364, 25.932], [4.672, 4.071, 25.56], [1.234, 5.277, 21.882], [5.611, 4.813, 19.706], [9.925, 5.365, 25.936], [2.922, 5.366, 25.934], [2.923, 8.176, 25.987], [8.183, 0.068, 23.977], [1.174, 5.318, 23.977], [9.924, 0.114, 25.934], [10.127, 6.61, 19.017], [1.102, 1.149, 20.199], [8.172, 2.597, 24.174], [0.245, 5.301, 14.936], [10.001, 1.227, 22.303], [4.824, 0.251, 14.495], [1.171, 7.846, 24.176], [8.534, 7.42, 15.71], [2.59, 8.024, 20.596], [2.92, 6.736, 24.462], [6.42, 6.735, 24.463], [1.172, 9.321, 25.562], [3.825, 9.6, 21.454], [6.518, 6.502, 22.235], [1.263, 6.442, 20.113], [4.677, 0.072, 23.976], [9.924, 2.924, 25.984], [8.172, 9.32, 25.562], [6.42, 2.925, 25.986], [1.175, 2.596, 24.173], [1.174, 4.07, 25.562], [9.694, 2.065, 20.486], [2.924, 2.924, 25.986], [8.669, 6.038, 20.05], [4.733, 5.564, 21.731], [6.421, 1.487, 24.461], [9.903, 6.065, 22.34], [6.383, 9.071, 22.46], [8.175, 4.07, 25.561], [2.631, 2.566, 20.542], [6.142, 1.274, 22.064], [7.939, 9.39, 18.878], [9.923, 1.483, 24.46], [4.673, 5.321, 23.975], [3.584, 7.173, 15.07], [6.191, 3.003, 15.57], [3.125, 4.293, 21.43], [0.918, 2.511, 17.817], [7.82, 8.271, 14.447], [10.062, 2.65, 18.493], [0.721, 3.307, 16.421], [-0.141, 5.404, 17.477], [3.358, 0.778, 15.095], [8.096, 10.118, 14.644], [6.971, 2.66, 18.224], [4.368, 6.995, 20.152], [3.08, 8.161, 12.635], [3.653, 2.008, 16.172], [1.892, 7.664, 16.828], [8.459, 1.703, 16.04], [3.347, 7.169, 16.63], [4.421, 8.052, 17.276], [2.17, 9.167, 19.027], [8.576, 0.222, 16.056], [8.834, 4.148, 16.014], [6.17, 7.995, 14.48], [8.45, 7.747, 12.984], [1.261, 1.079, 17.431], [5.5, 10.175, 21.61], [0.616, 3.61, 21.076], [3.656, 5.8, 17.234], [2.545, 9.962, 15.852], [7.256, 3.502, 16.744], [-0.151, 4.622, 16.156], [6.629, 5.048, 17.197], [9.855, 8.55, 18.504], [6.129, 9.996, 19.998]]}, "run_times": ["melt and quench of 2 cells with the learned potential PET-MAD, 64 runs (176 atoms): 3,109 to 8,227 s each on 4 vCPUs (AMD EPYC, Intel Xeon).", "r²SCAN relaxation, 126 runs (176 atoms): 161 to 2,006 s each on 16 vCPUs (AMD EPYC, Intel Xeon).", "HSE06 single point, 3 runs (176 atoms): 823 to 1,023 s each on 16 vCPUs (AMD EPYC)."]}